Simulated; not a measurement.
{"formula": "Ag2GeF6", "space_group": "P2_1/c", "property": "Bader charges", "method": {"name": "r²SCAN, with Bader's analysis of the density", "program": "our DFT code", "known_error": "In our tests on over 100 crystals, our DFT code's and VASP's mean charges of an element differed by 0.01 e in the median, and by about 0.3 e at most, in perchlorates, where our DFT code's match a calculation with all the electrons."}, "notes": ["A Bader charge is not an oxidation state: in a salt it's usually smaller, and in an alloy it also counts how the atoms share the space.", "Our own script averages the atoms' charges, and gives any maximum of the density on a bond between two like atoms of a non-metal or metalloid to those atoms.", "The remaining notes are on the crystal's structure and ground state.", "The crystal lies 6 meV per atom above another structure of this formula, one from Alexandria in space group P2_1/c too but with its atoms arranged differently.", "r²SCAN puts Cu's and Ag's filled d levels too high, so such a compound's gap is typically 1 to 2 eV too narrow, and can close."], "structure": {"cell": {"a": 5.76, "b": 5.705, "c": 9.539, "beta": 125.2}, "sites": [["Ag", "4e", 0.2754, 0.0441, 0.761], ["Ge", "2a", 0, 0, 0], ["F", "4e", 0.1223, 0.0342, 0.2206], ["F", "4e", 0.2257, 0.7463, 0.0575], ["F", "4e", 0.2872, 0.1852, 0.0399]], "relaxed_in": "r²SCAN", "starting_structure": "a calculated one from the Alexandria database"}, "values": {"mean_charges_e": {"Ag": 0.83, "Ge": 2.78, "F": -0.74}, "mean_basin_volumes_Å3": {"Ag": 19.4, "Ge": 5.4, "F": 13.7}}, "ground_state": {"method": "r²SCAN", "program": "our DFT code", "energy_above_hull_meV_per_atom": 6, "magnetic_order": "none"}, "run_times": {"this_property": ["Our DFT code, r²SCAN single point with Bader charges (18 atoms, 150 k-points): 11 s on 16 vCPUs (AMD EPYC)."]}}